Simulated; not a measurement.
{"formula": "La3Pt8Zn", "space_group": "R3m", "property": "plasma frequency and Fermi velocity", "method": {"name": "r²SCAN", "program": "The DFT code and BoltzTraP2 26.3.1", "known_error": "In our tests on 28 metals, its plasma frequencies missed the measured ones by 13% in the median and were mostly too high, most of all in the magnets Fe and FeSn, at 1.7 and 2.6 times the measured."}, "notes": ["BoltzTraP2 interpolated the bands from 98 irreducible k-points. The sums over the Fermi surface are at 300 K, without spin–orbit coupling. The plasma frequency is Drude's, unscreened. All electrons are taken to have one mean free path λ, which isn't calculated. Correlations that make electrons heavier are left out."], "values": {"plasma_frequency_eV": 3.11, "rms_fermi_velocity_1e5_m_per_s": 4.2, "resistivity_times_mean_free_path_1e-16_ohm_m2": 22.4, "lowest_plasma_frequency_eV": 2.96, "highest_plasma_frequency_eV": 3.18, "resistivity_times_mean_free_path_along_best_axis_1e-16_ohm_m2": 20.9, "resistivity_times_mean_free_path_along_worst_axis_1e-16_ohm_m2": 26.3}, "structure": {"cell": {"a": 5.486, "c": 26.78}, "sites": [["La", "3a", 0, 0, 0], ["La", "3a", 0, 0, 0.1301], ["La", "3a", 0, 0, 0.5205], ["Pt", "3a", 0, 0, 0.3185], ["Pt", "3a", 0, 0, 0.8195], ["Pt", "9b", 0.1663, 0.8337, 0.4026], ["Pt", "9b", 0.1681, 0.8319, 0.9028], ["Zn", "3a", 0, 0, 0.6526]], "relaxed_in": "r²SCAN", "starting_structure": "a calculated one from the Alexandria database"}, "ground_state": {"method": "r²SCAN", "program": "dft", "energy_above_hull_meV_per_atom": 35, "magnetic_order": "none"}, "notes_on_the_results": {"notes": ["The plasma frequency is 3.18 eV in the ab plane and 2.96 along c, with a root mean square of 3.11. On their own k-mesh, these sums have 0.41 states per eV and atom at the Fermi level.", "The resistivity times λ is 20.9 × 10⁻¹⁶ Ω m² in the ab plane and 26.3 along c, with a harmonic mean of 22.4."]}, "run_times": {"this_property": ["r²SCAN single point with band energies (12 atoms, 196 k-points, bands at 48 k-points): 40 s on 4 vCPUs (AMD EPYC).", "r²SCAN single point with band energies, 2 runs (12 atoms, 196 k-points): 17 s (bands at 98 k-points) and 47 s (bands at 320 k-points) on 16 vCPUs (AMD EPYC).", "BoltzTraP2, band interpolation and Boltzmann transport, 2 runs (12 atoms, 8 bands): 4 s (48 irreducible k-points) and 5 s (98 irreducible k-points) on 4 vCPUs (AMD EPYC).", "Together these used 20 vCPU-minutes."]}}